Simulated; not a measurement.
{"step": "CH3N(CH3)CH2C(CH2)O* → CH3N(CH2)CH2C(CH2)O* + H*", "face": "Cu(111)", "about": "Part of a network of reactions for the thermal atomic layer deposition of Cu on itself. The slab was cut from the crystal at rev-vdW-DF2's lattice (a = 3.608 Å), and is 6.2 Å thick, with its lowest 50% of atoms held. In rev-vdW-DF2's tests of this slab with Cl, CO and an adatom, a finer k-mesh than the energies' moved an energy of adsorption by up to 0.02 eV (1.4%), a wider cell (where the site was the same) by 0.03 eV (2.2%), and more held layers by 0.04 eV (3.0%), where the percentages are of those energies' mean size.", "method": "Plane-wave PAW DFT in our DFT code. rev-vdW-DF2 made the structures and vibrations, from starts that learned potentials proposed, and r²SCAN+rVV10, optB88-vdW and RPBE are single points on those structures. optB88-vdW is close kin to rev-vdW-DF2, so their agreement shows little, and RPBE has no dispersion, so it binds large fragments too weakly. A star marks what is adsorbed. Each fragment is alone in its cell on a clean face, where a film that grows is crowded and rough. Energies are electronic, with no zero-point energy unless they say so. The slab is Cu64, with its lowest 32 atoms held, in a cell of 0.90 nm² by 25 Å, with a dipole correction. Its k-mesh is 2×2 shifted for structures and 4×4 shifted for energies, which are extrapolated from a Gaussian smearing of 0.2 eV. Each energy had a search for lower electronic states. rev-vdW-DF2's also tested for a magnet, and the other methods have spin only where it found one. Wavenumbers are with the slab held still, so by the reduced mass the stretch of a bond to one of its atoms is too low, by up to about half where that atom is much the lighter. Reactants and products are each at their lowest found, and apart, from runs that aren't among those timed here. Atoms count as bonded within 1.22 times the sum of their covalent radii plus 0.1 Å, and hollows of different stacking aren't told apart.", "search": "The learned potential PET-MAD began 18 scans and 40 guesses with the bonds half made, and refined the lowest, which it also tried at 24 other places. Another learned potential climbed from 32 copies of the lowest tops. DFT tried 3 of the lowest paths, and a lower one may exist. Moves between sites and conformers are taken to be faster than the step. One calculator jumped between all these structures, which is the likely cause of any warning on its trajectory's energy.", "known_errors": ["Against 15 barriers of small molecules on Ru, Rh, Ir and NiAl, derived from measurements (three are those of functionals that match molecular beams, one of them RPBE), the mean absolute error was 0.41 eV (46% of the mean size) in rev-vdW-DF2, 0.50 (55%) in r²SCAN+rVV10, 0.35 (39%) in optB88-vdW and 0.16 (18%) in RPBE. On average rev-vdW-DF2 put the 7 from the gas 0.56 eV (77%) too low, the 5 splittings on the surface 0.29 eV (31%) too low and the 3 recombinations 0.28 eV (22%) too high. In rev-vdW-DF2, 29 differences between them of over 0.2 eV (0.87 on average) were 58% off, and 86% had the right sign. So rev-vdW-DF2 missed our pass mark (0.2 eV and 25%, with differences under 50% off and 85% right in sign). RPBE met it. Trends between faces are barely tested. No measured case had a halogen, a precursor or a large ligand, or was on Mo or a silicide.", "A random 162 steps were searched again on PET-MAD alone, about three times as hard and from another seed. In rev-vdW-DF2 its top was over 0.1 eV lower (about 14% of a typical barrier) in 24, and that much higher in 11. Only 10 of the lower ones were converged saddles that lead to the products, and those were at most 0.5 eV lower.", "As a test of the program alone, VASP made r²SCAN+rVV10 single points on the same structures for 1099 steps of smaller fragments without spin. Its barriers differed from our DFT code's by a mean 0.004 eV (0.6% of their mean size), and by at most 0.03."], "outcome": "The top is a saddle that was converged on DFT's forces, with a negative curvature along its mode. DFT relaxations from its two sides gave the structures before and after it. Those could stop at 0.05 eV/Å, so either may be a shelf and no true minimum.", "top_above_the_reactants_eV": {"rev-vdW-DF2": 1.26, "r²SCAN+rVV10": 1.44, "optB88-vdW": 1.27, "RPBE": 1.01, "range": "0.43 eV, 35% of their mean size (0.18 eV without RPBE)"}, "reaction_energy_eV": {"rev-vdW-DF2": 0.73, "r²SCAN+rVV10": 0.58, "optB88-vdW": 0.8, "RPBE": 0.93, "range": "0.35 eV, 46% of their mean size (0.22 eV without RPBE)", "signs": "agree"}, "rates": {"about": "By transition-state theory, at kT/h over the highest in free energy of the top and the two sides, with no tunnelling, diffusion or count of equivalent paths. Where two fragments meet, a constant is per site, and is to be multiplied by both coverages. The adsorbate's atoms vibrate harmonically on a rigid slab, with imaginary modes and those under 50 cm⁻¹ raised to that, which understates the entropy of what is loosely bound.", "°C": [200, 300, 400], "forward": {"rev-vdW-DF2_zero_point_change_to_the_top_eV": -0.21, "rev-vdW-DF2_prefactor_over_the_top_at_300_°C_per_s": "4.5e+13", "log10_rate_constant_per_s": {"rev-vdW-DF2": [2.4, 4.4, 5.9], "r²SCAN+rVV10": [0.4, 2.8, 4.5], "optB88-vdW": [2.3, 4.4, 5.8], "RPBE": [4.0, 5.5, 6.6], "range": [3.6, 2.7, 2.1], "range_without_RPBE": [2.0, 1.6, 1.4]}}, "backward": {"rev-vdW-DF2_zero_point_change_to_the_top_eV": -0.05, "rev-vdW-DF2_prefactor_over_the_top_at_300_°C_per_s": "2.5e+14", "log10_rate_constant_per_s": {"rev-vdW-DF2": [9.1, 10.1, 10.9], "r²SCAN+rVV10": [5.6, 7.3, 8.4], "optB88-vdW": [9.9, 10.8, 11.4], "RPBE": [13.0, 13.1, 13.1], "range": [7.4, 5.8, 4.7], "range_without_RPBE": [4.3, 3.5, 3.0]}}}, "in_rev-vdW-DF2": {"apart": {"CH3N(CH3)CH2C(CH2)O*": "C to 1 Cu (×2); O to 1 Cu; N to 1 Cu", "CH3N(CH2)CH2C(CH2)O*": "C to 1 Cu (×3); O to 1 Cu; N to 1 Cu", "H*": "H to 3 Cu"}, "along_the_path": {"before": {"eV_against_the_top_on_the_structures_mesh": -0.84, "parting_C10–H12_Å": 1.13, "bonded": "C to 1 Cu; O to 1 Cu"}, "top": {"eV_against_the_top_on_the_structures_mesh": 0.0, "parting_C10–H12_Å": 1.95, "bonded": "C to 1 Cu; O to 1 Cu; H to 2 Cu"}, "after": {"eV_against_the_top_on_the_structures_mesh": -0.22, "parting_C10–H12_Å": 2.77, "bonded": "C to 1 Cu (×2); O to 1 Cu; H to 3 Cu"}}, "at_the_top": {"bonds_to_the_slab_Å": {"C1–Cu(s)": [2.13], "O5–Cu(s)": [2.13], "H12–Cu(s)": [1.73, 1.77]}, "own_bonds_Å": {"C1–C4": 1.42, "C4–O5": 1.27, "C4–C6": 1.54, "C6–N9": 1.46, "N9–C10": 1.33, "N9–C14": 1.46}, "bader_charge_e": -0.35, "bader_charges_e": {"C1": -0.19, "C4": 0.77, "O5": -1.14, "C6": 0.32, "N9": -1.11, "C10": 0.51, "C14": 0.33}, "work_function_eV": {"clean": 5.02, "with_it": 3.27}, "d_band_centre_of_the_bonded_atoms_when_clean_eV": -2.44, "largest_move_of_a_slab_atom_Å": 0.15, "wavenumbers_cm-1": "353i 34 59 85 95 114 135 165 202 232 271 346 378 380 477 500 591 643 679 703 785 822 869 889 916 1009 1024 1079 1087 1108 1202 1215 1268 1311 1381 1394 1401 1411 1420 1429 1461 1519 2864 2899 2978 2986 3003 3062 3066 3070 3177", "structure_Å": "C1 0.00 0.00 2.25; H2 -0.59 0.79 2.73; H3 1.08 0.18 2.25; C4 -0.39 -1.34 2.48; O5 0.26 -2.37 2.08; C6 -1.64 -1.55 3.34; H7 -1.32 -1.41 4.39; H8 -2.37 -0.77 3.11; N9 -2.31 -2.85 3.26; C10 -3.59 -2.94 2.90; H11 -4.11 -3.88 3.08; H12 -3.93 -3.54 1.07; H13 -4.17 -2.03 2.79; C14 -1.55 -4.07 3.49; H15 -0.66 -3.85 4.10; H16 -1.21 -4.49 2.53; H17 -2.19 -4.81 4.00; Cu(s) -0.27 0.09 0.13; Cu(s) 1.06 -2.21 0.12; Cu(s) -2.79 -4.39 0.01; Cu(s) -4.06 -2.16 0.04"}}, "run_times": ["a search for a fragment's poses with the learned potential PET-MAD (81 atoms): 774 s on 16 vCPUs (Intel Xeon).", "a search for a step's saddles with the learned potential PET-MAD (81 atoms): 895 s on 16 vCPUs (Intel Xeon).", "rev-vdW-DF2 search for a saddle and its ends in our DFT code, with the learned potential PET-MAD choosing the steps, 2 runs (81 atoms): 198 to 1,629 s each on 16 vCPUs (AMD EPYC, Intel Xeon).", "rev-vdW-DF2 relaxation of a slab in our DFT code (64 atoms): 33 s on 16 vCPUs (AMD EPYC).", "rev-vdW-DF2 single point on a slab in our DFT code, with a search for lower electronic states, 3 runs (64 to 81 atoms): 22 to 471 s each on 16 vCPUs (AMD EPYC, Intel Xeon).", "r²SCAN+rVV10 single point on a slab in our DFT code, with a search for lower electronic states, 2 runs (64 to 81 atoms): 210 to 830 s each on 16 vCPUs (AMD EPYC, Intel Xeon).", "optB88-vdW single point on a slab in our DFT code, with a search for lower electronic states, 2 runs (64 to 81 atoms): 73 to 308 s each on 16 vCPUs (Intel Xeon).", "RPBE single point on a slab in our DFT code, with a search for lower electronic states, 2 runs (64 to 81 atoms): 50 to 179 s each on 16 vCPUs (AMD EPYC, Intel Xeon).", "searches for saddles and their ends with a learned potential, and not DFT (81 atoms): 16 s on one shared H100.", "rev-vdW-DF2 force constants of an adsorbate by finite differences in our DFT code, 3 runs (81 atoms): 635 to 1,144 s each on 16 vCPUs (AMD EPYC, Intel Xeon)."]}